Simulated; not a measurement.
{"formula": "Y4AsPS2", "space_group": "P2/m", "property": "electric field gradients and quadrupole couplings", "method": {"name": "r²SCAN", "program": "dft", "known_error": "In our tests on 74 crystals, 83 quadrupole couplings of various elements lay typically 10% from the measured ones, and within 25% four times in five, though small ones can be far off."}, "notes": ["The gradients are for atoms at rest. Vzz is the tensor's principal value of largest size. A coupling is the size of eQVzz/h, for the isotope's tabulated quadrupole moment Q (Stone, IAEA, INDC(NDS)-0833, 2021). A site's number counts its element's sites in the structure's order.", "At Y1, Y2, P, S1 and S2, a coarser mesh of k-points may change the gradient by up to a quarter, or by 0.04 × 10²¹ V/m² where it is small."], "caution": "Some of these results are doubtful; see the notes after them.", "structure": {"cell": {"a": 6.894, "b": 3.996, "c": 6.933, "beta": 109.5}, "sites": [["Y", "2m", 0.2439, 0, 0.7432], ["Y", "2n", 0.2473, 0.5, 0.254], ["As", "1a", 0, 0, 0], ["P", "1f", 0, 0.5, 0.5], ["S", "1e", 0.5, 0.5, 0], ["S", "1g", 0.5, 0, 0.5]], "relaxed_in": "r²SCAN", "starting_structure": "a calculated one from the Alexandria database"}, "values": {"sites": {"Y1": {"Vzz_1e21_V_per_m2": 0.56, "asymmetry": 0.11}, "Y2": {"Vzz_1e21_V_per_m2": 0.54, "asymmetry": 0.11}, "As": {"Vzz_1e21_V_per_m2": 1.35, "asymmetry": 0.21, "Vzz_axis": "at 52° to its shortest bond (to Y)", "isotope": "75As", "quadrupole_coupling_size_MHz": 10.1, "highest_NQR_line_MHz": 5.11}, "P": {"Vzz_1e21_V_per_m2": 0.65, "asymmetry": 0.2}, "S1": {"Vzz_1e21_V_per_m2": -1.12, "asymmetry": 0.31, "isotope": "33S", "quadrupole_coupling_size_MHz": 1.87, "highest_NQR_line_MHz": 0.951}, "S2": {"Vzz_1e21_V_per_m2": -0.93, "asymmetry": 0.3, "isotope": "33S", "quadrupole_coupling_size_MHz": 1.57, "highest_NQR_line_MHz": 0.796}}}, "ground_state": {"method": "r²SCAN", "program": "dft", "energy_above_hull_meV_per_atom": 7, "magnetic_order": "none"}, "notes_on_the_results": {"notes": ["At As, a coarser mesh of k-points changes the gradient by 6%.", "By Löwdin's projections, As's p orbital along the axis of Vzz holds 1.36 electrons, and the two across it 1.35 each on average. These counts move charge from anions to cations, so they compare only between sites with like neighbours, and to about 0.03 electron. In our tests an imbalance of under 0.2 electron followed the gradient poorly."]}, "run_times": {"this_property": ["r²SCAN single point with electric field gradients, 2 runs (8 atoms): 15 s (1,008 k-points) and 25 s (2,304 k-points) on 16 vCPUs (AMD EPYC).", "r²SCAN single point (8 atoms, 490 k-points): 11 s on 16 vCPUs (AMD EPYC).", "Together these used 14 vCPU-minutes."]}}